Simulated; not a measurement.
{"series": "Ions by the loss of F from MoF2X (X doubly bound), in the gas", "what_changes": "the ligand X", "about": "These values are gathered from the members' own records, and the series may have further members that aren't given here. A pair of members is compared in the methods that have both. The methods disagree on it if two put it in opposite orders, each by more than any stated margin, and it's otherwise too close to tell if one is within that margin. Signs are counted likewise. A percentage is null where the mean size is within the margin. Agreement between methods doesn't show that they're right.", "quantities": [{"quantity": "the threshold at 0 K of dissociative attachment, with the electron on what is lost, in eV", "methods_and_checks": ["A threshold is the least energy that an electron has to bring for the parts at rest, with no barrier or resonance calculated, and a negative one means that the step gives out energy. Single points in PySCF, in a triple-zeta basis with diffuse functions (quadruple zeta for CCSD(T)), on ωB97X-D3(BJ) structures, with a shared spin–orbit shift and, unless the value is vertical, zero-point energy. A member may never have been made. Each ion has the lowest form that any start reached. Other isomers weren't searched for, and may lie lower. Thresholds of attachment aren't checked against measurements."], "members": [{"member": "e⁻ + MoOF2 → MoOF + F⁻ (X = O)", "ωB97M-V": 2.25, "PBE0-D3(BJ)": 2.22, "r²SCAN-D4": 2.32, "B2GP-PLYP-D3(BJ)": 2.19, "CCSD(T)": 2.16}, {"member": "e⁻ + MoSF2 → MoSF + F⁻ (X = S)", "note": "In the reference determinant of B2GP-PLYP-D3(BJ), MoSF2 is a mixture of spins (⟨S²⟩ is 2.25, against 2.00 for a pure triplet), which makes B2GP-PLYP-D3(BJ) less sure.", "ωB97M-V": 1.99, "PBE0-D3(BJ)": 1.99, "r²SCAN-D4": 2.13, "B2GP-PLYP-D3(BJ)": 1.93, "CCSD(T)": 1.94}, {"member": "e⁻ + Mo(NtBu)F2 → Mo(NtBu)F + F⁻ (X = NtBu, tert-butylimido)", "ωB97M-V": 2.03, "PBE0-D3(BJ)": 1.99, "r²SCAN-D4": 2.1, "B2GP-PLYP-D3(BJ)": 1.96}], "agreement": {"margin": 0.05, "all methods": {"on_each_member's_sign": {"agree": 3, "disagree": 0}, "on_each_pair's_order": {"agree": 2, "disagree": 0, "too_close_to_tell": 1}}, "PBE0-D3(BJ) against ωB97M-V": {"on_each_member's_sign": {"agree": 3, "disagree": 0}, "on_each_pair's_order": {"agree": 2, "disagree": 0, "too_close_to_tell": 1}, "mean_difference": -0.0233, "mean_absolute_difference_as_percent_of_the_mean_size": 1.1, "mean_absolute_difference_in_changes_between_members_as_percent_of_their_mean_size": 15.4}, "r²SCAN-D4 against ωB97M-V": {"on_each_member's_sign": {"agree": 3, "disagree": 0}, "on_each_pair's_order": {"agree": 2, "disagree": 0, "too_close_to_tell": 1}, "mean_difference": 0.0933, "mean_absolute_difference_as_percent_of_the_mean_size": 4.5, "mean_absolute_difference_in_changes_between_members_as_percent_of_their_mean_size": 26.9}, "B2GP-PLYP-D3(BJ) against ωB97M-V": {"on_each_member's_sign": {"agree": 3, "disagree": 0}, "on_each_pair's_order": {"agree": 2, "disagree": 0, "too_close_to_tell": 1}, "mean_difference": -0.0633, "mean_absolute_difference_as_percent_of_the_mean_size": 3.0, "mean_absolute_difference_in_changes_between_members_as_percent_of_their_mean_size": 3.8}, "CCSD(T) against ωB97M-V": {"on_each_member's_sign": {"agree": 2, "disagree": 0}, "on_each_pair's_order": {"agree": 1, "disagree": 0}, "mean_difference": -0.07, "mean_absolute_difference_as_percent_of_the_mean_size": 3.3, "mean_absolute_difference_in_changes_between_members_as_percent_of_their_mean_size": 15.4}}}, {"quantity": "the threshold at 0 K of dissociative ionisation, in eV", "methods_and_checks": ["A threshold is the least energy that an electron has to bring for the parts at rest, with no barrier or resonance calculated, and a negative one means that the step gives out energy. Single points in PySCF, in a triple-zeta basis with diffuse functions (quadruple zeta for CCSD(T)), on ωB97X-D3(BJ) structures, with a shared spin–orbit shift and, unless the value is vertical, zero-point energy. A member may never have been made. Each ion has the lowest form that any start reached. Other isomers weren't searched for, and may lie lower. The check that follows covers only the members that are marked as within it. On 16 measured thresholds of dissociative ionisation (of halomethanes, three hydrides and three carbonyls), ωB97M-V is off by a mean of 0.25 eV (2.1%), which passes the limit of 3% that was set beforehand, as do its trends."], "members": [{"member": "e⁻ + MoOF2 → MoOF⁺ + F + 2 e⁻ (X = O)", "ωB97M-V": 13.97, "PBE0-D3(BJ)": 13.97, "r²SCAN-D4": 14.22, "B2GP-PLYP-D3(BJ)": 13.96, "CCSD(T)": 14.04}, {"member": "e⁻ + MoSF2 → MoSF⁺ + F + 2 e⁻ (X = S)", "note": "In the reference determinant of B2GP-PLYP-D3(BJ), MoSF2 is a mixture of spins (⟨S²⟩ is 2.25, against 2.00 for a pure triplet), which makes B2GP-PLYP-D3(BJ) less sure. In the reference determinant of CCSD(T), MoSF⁺ is a mixture of spins (⟨S²⟩ is 2.18, against 2.00 for a pure triplet), which makes CCSD(T) and B2GP-PLYP-D3(BJ) less sure.", "ωB97M-V": 13.75, "PBE0-D3(BJ)": 13.7, "r²SCAN-D4": 13.86, "B2GP-PLYP-D3(BJ)": 13.74, "CCSD(T)": 13.75}, {"member": "e⁻ + Mo(NtBu)F2 → Mo(NtBu)F⁺ + F + 2 e⁻ (X = NtBu, tert-butylimido)", "note": "In the reference determinant of B2GP-PLYP-D3(BJ), Mo(NtBu)F⁺ is a mixture of spins (⟨S²⟩ is 2.28, against 2.00 for a pure triplet), which makes B2GP-PLYP-D3(BJ) less sure.", "ωB97M-V": 12.83, "PBE0-D3(BJ)": 12.69, "r²SCAN-D4": 12.8, "B2GP-PLYP-D3(BJ)": 12.82}], "agreement": {"margin": 0.05, "all methods": {"on_each_member's_sign": {"agree": 3, "disagree": 0}, "on_each_pair's_order": {"agree": 3, "disagree": 0}}, "PBE0-D3(BJ) against ωB97M-V": {"on_each_member's_sign": {"agree": 3, "disagree": 0}, "on_each_pair's_order": {"agree": 3, "disagree": 0}, "mean_difference": -0.0633, "mean_absolute_difference_as_percent_of_the_mean_size": 0.5, "mean_absolute_difference_in_changes_between_members_as_percent_of_their_mean_size": 12.3}, "r²SCAN-D4 against ωB97M-V": {"on_each_member's_sign": {"agree": 3, "disagree": 0}, "on_each_pair's_order": {"agree": 3, "disagree": 0}, "mean_difference": 0.11, "mean_absolute_difference_as_percent_of_the_mean_size": 1.0, "mean_absolute_difference_in_changes_between_members_as_percent_of_their_mean_size": 24.6}, "B2GP-PLYP-D3(BJ) against ωB97M-V": {"on_each_member's_sign": {"agree": 3, "disagree": 0}, "on_each_pair's_order": {"agree": 3, "disagree": 0}, "mean_difference": -0.01, "mean_absolute_difference_as_percent_of_the_mean_size": 0.1, "mean_absolute_difference_in_changes_between_members_as_percent_of_their_mean_size": 0.0}, "CCSD(T) against ωB97M-V": {"on_each_member's_sign": {"agree": 2, "disagree": 0}, "on_each_pair's_order": {"agree": 1, "disagree": 0}, "mean_difference": 0.035, "mean_absolute_difference_as_percent_of_the_mean_size": 0.3, "mean_absolute_difference_in_changes_between_members_as_percent_of_their_mean_size": 31.8}}}, {"quantity": "the threshold at 0 K of dissociative attachment, with the electron on what remains, in eV", "methods_and_checks": ["A threshold is the least energy that an electron has to bring for the parts at rest, with no barrier or resonance calculated, and a negative one means that the step gives out energy. Single points in PySCF, in a triple-zeta basis with diffuse functions (quadruple zeta for CCSD(T)), on ωB97X-D3(BJ) structures, with a shared spin–orbit shift and, unless the value is vertical, zero-point energy. A member may never have been made. Each ion has the lowest form that any start reached. Other isomers weren't searched for, and may lie lower. Thresholds of attachment aren't checked against measurements."], "members": [{"member": "e⁻ + MoOF2 → MoOF⁻ + F (X = O)", "ωB97M-V": 4.2, "PBE0-D3(BJ)": 4.31, "r²SCAN-D4": 4.52, "B2GP-PLYP-D3(BJ)": 4.26, "CCSD(T)": 4.14}, {"member": "e⁻ + MoSF2 → MoSF⁻ + F (X = S)", "note": "In the reference determinant of B2GP-PLYP-D3(BJ), MoSF2 is a mixture of spins (⟨S²⟩ is 2.25, against 2.00 for a pure triplet), which makes B2GP-PLYP-D3(BJ) less sure. The triplet of MoSF⁻ lies too close to its quintet to be sure of its spin.", "ωB97M-V": 3.6, "PBE0-D3(BJ)": 3.5, "r²SCAN-D4": 3.76, "B2GP-PLYP-D3(BJ)": 3.67, "CCSD(T)": 3.67}, {"member": "e⁻ + Mo(NtBu)F2 → Mo(NtBu)F⁻ + F (X = NtBu, tert-butylimido)", "note": "In the reference determinant of B2GP-PLYP-D3(BJ), Mo(NtBu)F⁻ is a mixture of spins (⟨S²⟩ is 2.18, against 2.00 for a pure triplet), which makes B2GP-PLYP-D3(BJ) less sure.", "ωB97M-V": 4.15, "PBE0-D3(BJ)": 4.35, "r²SCAN-D4": 4.62, "B2GP-PLYP-D3(BJ)": 4.15}], "agreement": {"margin": 0.05, "all methods": {"on_each_member's_sign": {"agree": 3, "disagree": 0}, "on_each_pair's_order": {"agree": 2, "disagree": 1}}, "PBE0-D3(BJ) against ωB97M-V": {"on_each_member's_sign": {"agree": 3, "disagree": 0}, "on_each_pair's_order": {"agree": 2, "disagree": 0, "too_close_to_tell": 1}, "mean_difference": 0.07, "mean_absolute_difference_as_percent_of_the_mean_size": 3.4, "mean_absolute_difference_in_changes_between_members_as_percent_of_their_mean_size": 50.0}, "r²SCAN-D4 against ωB97M-V": {"on_each_member's_sign": {"agree": 3, "disagree": 0}, "on_each_pair's_order": {"agree": 2, "disagree": 0, "too_close_to_tell": 1}, "mean_difference": 0.317, "mean_absolute_difference_as_percent_of_the_mean_size": 7.9, "mean_absolute_difference_in_changes_between_members_as_percent_of_their_mean_size": 51.7}, "B2GP-PLYP-D3(BJ) against ωB97M-V": {"on_each_member's_sign": {"agree": 3, "disagree": 0}, "on_each_pair's_order": {"agree": 2, "disagree": 0, "too_close_to_tell": 1}, "mean_difference": 0.0433, "mean_absolute_difference_as_percent_of_the_mean_size": 1.1, "mean_absolute_difference_in_changes_between_members_as_percent_of_their_mean_size": 11.7}, "CCSD(T) against ωB97M-V": {"on_each_member's_sign": {"agree": 2, "disagree": 0}, "on_each_pair's_order": {"agree": 1, "disagree": 0}, "mean_difference": 0.005, "mean_absolute_difference_as_percent_of_the_mean_size": 1.7, "mean_absolute_difference_in_changes_between_members_as_percent_of_their_mean_size": 21.7}}}]}